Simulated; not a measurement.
{"formula": "Sr3Fe2O5", "space_group": "Cmmm", "property": "relaxed structure and formation energy", "method": {"name": "r²SCAN+U (U = 2.5 eV on Fe)", "program": "dft", "known_error": "On oxides and halides with a U in our tests, it missed measured formation enthalpies by 0.03 eV per atom and volumes by 1% on average. Its competing phases and elements may have used any of our builds. Put on one zero, their energies agreed within 0.13 meV per atom in nine of ten, but about one magnetic run in fifty ended in another state."}, "notes": ["The hull is built from a list of measured and predicted phases of these elements, in the same method. Most of those were relaxed by a learned potential and then loosely by DFT, which in a few left the potential's cell as it was.", "The energies of the metals with a U, and of O₂, F₂ and Cl₂, each have a shift that is fitted to measured formation enthalpies.", "A label such as Sr1 counts that element's sites, in the structure's order.", "The formation energy is relative to fcc Sr (ferromagnetic in r²SCAN, unlike the real metal; the moments lower that metal by about 8 meV per Sr atom), Fe's fitted energy and O₂'s fitted energy.", "A real form can lie above another if it is made at high pressure or temperature. DFT can also misrank two forms, as r²SCAN puts rutile above anatase, and hcp Co above bcc.", "Its gap is called direct or indirect in the zone of the magnetic cell, which is twice as large as the crystal's primitive cell and folds its bands.", "In our tests on oxides, the gap in r²SCAN with a U missed measured ones by 0.5 eV on average, and was about as often too wide as too narrow.", "r²SCAN+U can choose the wrong magnetic order, or give one to a crystal that really has none."], "caution": "Some of these results are doubtful; see the notes after them.", "values": {"formation_energy_eV_per_atom": -2.392, "energy_above_hull_meV_per_atom": 88, "band_gap_eV": 1.44, "gap_is_direct": false, "least_direct_gap_eV": 1.8, "density_g_per_cm3": 5.32, "volume_Å3_per_atom": 14.19, "magnetic_order": "antiferromagnetic", "kind_of_order_is_decided_in_this_method": true, "net_moment_μB_per_formula_unit": 0.0, "dimensions_of_bonding": 3, "is_polar": false, "nearest_neighbours_Å": {"Fe–O": 1.99, "Sr–O": 2.55}, "neighbours": {"Sr1": "8 O (4 at 2.61 and 4 at 2.63 Å) [SrO₈ cube]", "Sr2": "8 O (2 at 2.55, 4 at 2.63 and 2 at 3.02 Å) [SrO₈ cube]", "Fe": "4 O (1 at 1.99, 1 at 2.01 and 2 at 2.02 Å) [FeO₄ square]", "O1": "2 Fe at 2.01 Å (180° apart) and 4 Sr at 2.63 Å", "O2": "2 Fe at 2.02 Å (179° apart) and 4 Sr (2 at 2.55 and 2 at 2.61 Å)", "O3": "1 Fe at 1.99 Å and 6 Sr (4 at 2.63 and 2 at 3.02 Å)"}, "shortest_distances_of_other_pairs_Å": {"Sr–Fe": 3.25, "Sr–Sr": 3.29, "Fe–Fe": 3.36}, "lowest_mixture_of_other_formulas": [{"formula": "Sr3Fe2O6", "space_group": "I4/mmm", "share_of_atoms": 0.733, "formation_energy_eV_per_atom": -2.55, "structure_is_from": "the Materials Project"}, {"formula": "SrO", "space_group": "Fm-3m", "share_of_atoms": 0.2, "formation_energy_eV_per_atom": -3.05, "structure_is_from": "the Materials Project"}, {"formula": "Fe", "share_of_atoms": 0.067}], "energy_above_that_mixture_meV_per_atom": 88}, "structure": {"cell": {"a": 4.047, "b": 20.872, "c": 3.361}, "sites": [["Sr", "2a", 0, 0, 0], ["Sr", "4i", 0, 0.1878, 0], ["Fe", "4j", 0, 0.4035, 0.5], ["O", "2c", 0.5, 0, 0.5], ["O", "4j", 0, 0.0958, 0.5], ["O", "4j", 0, 0.3083, 0.5]], "relaxed_in": "r²SCAN+U (U = 2.5 eV on Fe)", "before_relaxation": {"source": "a calculated one from the Materials Project", "space_group": "Cmmm", "cell": {"a": 4.078, "b": 21.232, "c": 3.394}, "sites": [["Sr", "2a", 0, 0, 0], ["Sr", "4i", 0, 0.1874, 0], ["Fe", "4j", 0, 0.4035, 0.5], ["O", "2c", 0.5, 0, 0.5], ["O", "4j", 0, 0.096, 0.5], ["O", "4j", 0, 0.3085, 0.5]]}}, "notes_on_the_results": {"notes": ["A learned potential took the relaxation's first steps, and DFT finished it. Its relaxation looked for no distortion of lower symmetry, except any that an order of spins or orbitals brings. A separate calculation of its harmonic phonons, in the same method, gave an imaginary mode. That may mean that the crystal would distort at 0 K, but in a metal or a magnet it can also be only an error of that calculation. These values are for the structure as given.", "Through its 8 O, Sr1 shares faces with 2 Sr, edges with 4 Sr and 8 Fe, and corners with 8 Sr. Through its 8 O, Sr2 shares faces with 4 Sr, edges with 7 Sr and 4 Fe, and corners with 6 Sr and 2 Fe. Through its 4 O, Fe shares edges with 8 Sr, and corners with 2 Sr and 3 Fe (Fe–O–Fe 179 to 180°).", "Another structure of this formula, one from the Materials Project in space group Immm, lies 73 meV per atom below the crystal. That structure has a formation energy of −2.465 eV per atom and 14.6 Å³ per atom, and is listed with 10 atoms in its primitive cell. On its own mesh of k-points, that structure's gap is 1.5 eV in r²SCAN+U (a full calculation may find another magnetic order, and a gap that differs by about 1 eV). The Materials Project or the COD lists a sample in that space group.", "The relaxed crystal is itself among the listed phases, one from the Materials Project, and the Materials Project or the COD lists a sample in its space group.", "The lowest calculated mixture of competing phases rests on the fitted energy of Fe, with which that metal's compounds are usually off by 0.1 eV for each of its atoms, and seldom by over 0.3. Alloys and other metal-rich compounds of Fe are left out in r²SCAN+U, and one of them might lower the mixture.", "Occupations of the d shells' natural orbitals, out of 1 for each spin, with U = 2.5 eV on Fe: Fe, majority 1.00 × 3, 0.99, 0.96 and minority 0.86, 0.23, 0.09, 0.06, 0.05.", "The electrons with a U may settle in several states, and this is the lowest that a search found in this cell."]}, "run_times": {"relaxation_and_ground_state": ["r²SCAN+U single point, 18 runs: from 8 s (10 atoms, 120 k-points, light settings) to 23 s (20 atoms, 60 k-points, spin-polarised, light settings) on 4 vCPUs (AMD EPYC), summing to 4.5 min.", "r²SCAN+U single point, 6 runs (spin-polarised): from 9 s (20 atoms, 98 k-points, light settings) to 17 s (20 atoms, 147 k-points) on 16 vCPUs (AMD EPYC), summing to 73 s.", "r²SCAN+U search for the lowest filling of the orbitals, 2 runs (spin-polarised, light settings): 8 s (20 atoms, 9 k-points) and 14 s (10 atoms, 25 k-points) on 4 vCPUs (AMD EPYC).", "r²SCAN+U relaxation, 2 runs (spin-polarised): 10 s (10 atoms, 120 k-points, 6 steps) and 11 s (20 atoms, 36 k-points, 5 steps) on 16 vCPUs (AMD EPYC).", "r²SCAN+U single point with band energies, 2 runs (20 atoms, 147 k-points, spin-polarised): 12 s (bands at 25 k-points) and 29 s (bands at 78 k-points) on 16 vCPUs (AMD EPYC).", "Together these used 56 vCPU-minutes."]}}